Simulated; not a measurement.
{"what": "Modifying a surface, as before an etch: OH replaced by Cl, on AlN(10-10), with one OH on each top Al and one H on each top N", "coverage": "4 exchanges in the cell, which is 4.3 per nm², or 2/3 for each (1×1) cell of the unreconstructed face", "series": "The coverage changes, through 1, 2, 4 and 6 in the cell.", "method": "Plane-wave PAW DFT in our DFT code, with a smooth cutoff centred on 570 eV, a Γ-centred 2×2 mesh, a dipole correction, and Gaussian smearing of 0.02 eV, extrapolated to zero. Slabs and gases were relaxed in r²SCAN+rVV10. RPBE, rev-vdW-DF2 and HSE06 are single points on the r²SCAN+rVV10 structures and lattice, and of those only rev-vdW-DF2 has dispersion. The cell keeps the untreated lattice, so a modified layer can be strained. Energies have no zero-point, thermal or spin–orbit terms, and none is a barrier. Each slab's energy had a search for lower electronic states, spin-polarised ones included (a lighter one in HSE06). Each gas is the lowest of a few shapes, in each functional's own lowest spin, which needn't be the measured ground state.", "starting_surface": "Al₄₈H₂₄N₄₈O₁₂, over 92.6 Å². The slab was cut from the bulk crystal, with 4 bilayers and the same ending on its back. That and the lowest 2 bilayers are held. The best arrangements from annealing with the learned potential PET-MAD-S were at most 0.01 eV lower in DFT.", "search": "Basin hopping with short anneals, on the learned potentials PET-MAD-XS and PET-MAD-S (1.6), which have no spin, tried 6,315 structures, with the added atoms on the surface, in its bonds and beneath it. The lowest structures at a lower coverage (repeated at other sites) and with other added elements were also tried here, first on a learned potential. The surface's own atoms could move, but none was added or lost beyond the exchange, which fixes only the net composition. A structure didn't count if a molecule had come off (but for a hydride that hydrogen bonds hold), if two like added atoms had bonded, if one lay among the held atoms, or if it stood over 6 Å above the starting top. DFT calculated 14 of them and relaxed 5, with PET-MAD-S choosing the optimiser's steps. The lowest in this cell needn't be the real surface's form, nor one that it can reach.", "known_errors": "This surface's values haven't been checked against measurements. On elemental metals, r²SCAN+rVV10 overbound 14 measured adatoms by a mean 12% of their bonds (0.41 eV), and RPBE erred by 5%. Against nine measured enthalpies of reactions among main-group gases, the bare electronic energies were off by a mean 2% (0.16 eV) in r²SCAN+rVV10, 8% in RPBE, 5% in rev-vdW-DF2 and 2% in HSE06. Against four of tungsten's fluorides, which also lack spin–orbit coupling, r²SCAN+rVV10 overbound by a mean 7% (0.9 eV). Removal energies haven't been checked against measurements, and aren't etch rates. They can jump by several eV between coverages, with how well the hole heals. Of about 1,600 whose remaining atoms another calculation also reached, a fifth were over 10% lower with the rest in its lowest known form. RPBE's removal energies can be far below the others'. In one test each on Si, TiN and HfO₂, relaxing the slabs in RPBE at its own volume raised them by 1, 5 and 19% (up to 0.65 eV), which closed under a fifth of that difference. A second search, twice as hard and from another seed, ended over 0.05 eV a cell above or below the first in 3 of 78 plain overlayers, and in 33 of 76 rebuilt layers. Those 33 differed by a median 3% of the mean reaction energy (0.04 eV), and four by over 10%. On the same structures and one k-point, VASP differed from our DFT code by a mean 0.7% in both 173 reaction energies (0.01 eV) and 100 removal energies (0.03 eV).", "lowest_structure_in_r²SCAN+rVV10": "The added atoms lie on the surface, and break none of its back bonds.", "reaction_energies_eV (negative is downhill)": [{"reaction": "OH(surface) + HCl(g) → Cl(surface) + H₂O(g)", "mean_from_the_starting_surface": {"r²SCAN+rVV10": -0.11, "RPBE": -0.03, "rev-vdW-DF2": -0.09, "HSE06": -0.1}, "methods_on_its_sign": "too near zero to tell, but in r²SCAN+rVV10 the starting surface's own lower form could account for its being downhill", "mean_from_2_to_4_in_the_cell": {"r²SCAN+rVV10": -0.05, "RPBE": 0.02, "rev-vdW-DF2": -0.03, "HSE06": -0.04}}, {"reaction": "OH(surface) + 1/2 Cl₂(g) → Cl(surface) + 1/2 O₂(g) + 1/2 H₂(g)", "mean_from_the_starting_surface": {"r²SCAN+rVV10": 1.42, "RPBE": 1.42, "rev-vdW-DF2": 1.47, "HSE06": 1.54}, "methods_on_its_sign": "they agree"}], "taking_off_an_atom": {"about": "The energy to take one atom of the surface into the gas, alone or with ligands from within 5 Å. PET-MAD-S ranked up to 12 unlike atoms that have enough within that reach, mostly with only their own and the nearest others, and DFT relaxed what the easiest of those left behind. That had no further search, so each value is an upper bound on its reaction's energy in this cell. A lone atom was taken from a modified site. Bonds and moves are net changes, since a like atom can drop into the hole. Only these products were tried.", "from_this_surface": [{"leaves_as": "AlCl₃(g)", "its_unpaired_electrons_in_r²SCAN+rVV10": 0, "energy_eV": {"r²SCAN+rVV10": 6.83, "RPBE": 4.62, "rev-vdW-DF2": 6.31, "HSE06": 5.95}, "methods_on_the_sign": "they agree", "bonds_cut": {"Al–N": 3, "Al–Cl": 2}, "net_bonds_gained_by_the_rest": {"Al–N": 1}, "its_ligands": "It had 1 of its 3 ligands, and took 2 from other atoms.", "atoms_tried": 8, "largest_move_of_the_rest_Å": 0.82}]}, "the_modified_layer": {"about": "All in r²SCAN+rVV10, as means over each group. For the surface's own atoms, two numbers are the values before and after the modification. Bonds are judged by distance. A back bond joins two of the starting surface's atoms, other than H and terminal groups, and counts as broken once it's 25% longer or another atom has gone into it. ICOHP (more negative for a stronger covalent bond, and not a bond energy) and the bond order ICOBI come from our DFT code's own, still provisional projection, and compare only between bonds of the same elements. Bader's charges are left out where their basins are in doubt. Löwdin's depend on the projection, and show only trends.", "added_atoms": [{"atoms": "4 Cl, bonded to 1 Al", "height_over_those_Å": 2.05, "Bader_charge_e": -0.83, "Löwdin_charge_e": -0.29, "Cl–Al": {"length_Å": 2.131, "ICOHP_eV": -7.26, "ICOBI": 0.84}}], "lowest_and_highest_added_atom_over_the_starting_top_Å": [-0.11, -0.09], "mean_distance_to_the_nearest_like_added_atom_Å": {"Cl": 3.26}, "the_surface's_atoms": [{"atoms": "4 Al, bonded to 1 Cl of the added atoms", "rise_Å": 0.0, "Bader_charge_e": [2.52, 2.5], "change_of_Löwdin_charge_e": -0.16, "back_bonds_an_atom": {"before": 3.0, "kept": 3.0}, "kept_back_bonds": {"to": "N", "length_Å": [1.893, 1.889], "ICOHP_eV": [-5.43, -5.38], "ICOBI": [0.576, 0.585]}}], "broken_back_bonds_in_the_cell": 0}, "levels_eV": {"about": "The edges are the highest filled and lowest empty levels on the mesh, from the vacuum over the top face. The whole slab's are often states of its untreated back, so the upper half's take only levels with a third or more of their weight above about the starting slab's middle, and can jump by 1 eV or more as a level crosses that share. They are a thin slab's, which may be surface states, and aren't the bulk's ionisation energy or electron affinity.", "edges": {"r²SCAN+rVV10": {"before": {"whole_slab": [-6.93, -1.84], "upper_half": [-6.93, -1.84]}, "after": {"whole_slab": [-7.42, -2.92], "upper_half": [-7.42, -2.34]}}, "HSE06": {"before": {"whole_slab": [-7.52, -1.68], "upper_half": [-7.52, -1.68]}, "after": {"whole_slab": [-8.05, -2.76], "upper_half": [-8.05, -2.21]}}}, "rise_of_the_vacuum_level_over_the_held_atoms'_potential": {"r²SCAN+rVV10": 1.15, "RPBE": 1.1, "rev-vdW-DF2": 1.09, "HSE06": 1.16}}, "other_structures": {"others_that_r²SCAN+rVV10_relaxed_to_within_0.01_to_0.2_eV_a_cell": 3, "some_with_other_sites_or_bonds (which needn't be the next lowest)": [{"r²SCAN+rVV10_energy_above_this_one_eV_a_cell": 1.16, "added_atoms": "4 Cl bonded to 1 Al. Broken bonds of the surface's own: 2. New ones: 2."}]}, "structure": {"about": "Relaxed in r²SCAN+rVV10, in Cartesian Å, and without its 90 deepest atoms.", "cell": [[10.556, 0.0, 0.0], [-4.685, 8.773, 0.0], [0.0, 0.0, 33.0]], "added": ["Cl 2.94 3.79 15.23", "Cl -1.84 6.82 15.22", "Cl 5.85 5.27 15.21", "Cl 1.03 8.38 15.21"], "others": ["H 0.89 2.66 15.40", "H 9.25 1.31 15.14", "O 0.30 2.25 14.76", "O 8.47 0.89 14.75", "H 6.98 3.40 14.05", "H 4.23 1.94 14.05", "H -0.85 4.87 14.05", "H 1.90 6.36 14.04", "H 1.45 0.53 14.02", "H 4.59 7.88 14.01", "Al 8.05 1.43 13.18", "Al 5.67 5.84 13.18", "Al -2.14 7.31 13.17", "Al 0.62 8.77 13.17", "Al 2.92 4.37 13.16", "Al 0.20 2.89 13.15", "N 7.14 3.10 13.09", "N -0.68 4.57 13.08", "N 4.39 1.65 13.08", "N 2.06 6.04 13.08", "N 1.65 0.19 13.07", "N 4.79 7.50 13.07", "N 4.57 4.59 12.27", "N 7.32 6.05 12.27", "N -0.50 7.53 12.26", "Al 8.21 4.39 12.24", "Al 5.47 2.94 12.24", "N 6.93 0.22 12.24", "Al 0.38 5.87 12.24", "N 1.84 3.14 12.24", "Al 2.72 1.48 12.23", "Al 3.13 7.34 12.23", "Al 10.54 0.03 12.22", "N -0.89 1.68 12.20"]}, "run_times": ["r²SCAN+rVV10 relaxation of the starting surface in our DFT code, with other functionals' single points (132 atoms): 352 s on 16 vCPUs (AMD EPYC).", "r²SCAN+rVV10 relaxations of a gas in our DFT code, with other functionals' single points, 6 runs (2 to 4 atoms): 29 to 800 s each on 8 vCPUs (AMD EPYC).", "relaxations with the treatment undone, on the learned potential PET-MAD-S (1.6): 370 s on 16 vCPUs (Intel Xeon).", "HSE06 single points in our DFT code, from r²SCAN+rVV10's states, 2 runs (128 to 132 atoms): 659 to 747 s each on 32 vCPUs (AMD EPYC, AMD EPYC 9755).", "basin hopping on the learned potentials PET-MAD-XS and PET-MAD-S (1.6), 2 runs (128 atoms): 1,383 to 2,006 s each on 16 vCPUs (AMD EPYC, Intel Xeon).", "r²SCAN+rVV10 relaxations of a coverage's candidates in our DFT code, with other functionals' single points (128 atoms): 1,027 s on 16 vCPUs (Intel Xeon).", "relaxations with a learned potential, and not DFT, 3 runs (128 atoms): 1 to 2 s each on one shared H100.", "r²SCAN+rVV10 relaxations of the surfaces that products leave behind, in our DFT code, with other functionals' single points (124 atoms): 563 s on 16 vCPUs (AMD EPYC)."]}